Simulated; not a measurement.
{"material": "amorphous Sb₄₈Te₅₂", "nominal_atomic_percent": {"Sb": 48.0, "Te": 52.0}, "how_its_cells_were_made": "A learned potential (a NEP) cooled 6 melts of about 100 atoms (starting temperature 1200 K) at 2.1 to 6.3 K/ps, under 0.3 GPa, and another, PET-MAD, annealed them. VASP, in r²SCAN+rVV10 without spin, then relaxed each glass's atoms and volume at 0 K. The melts were cooled under a load, which was chosen to bring six trial glasses near their measured densities. So fast a quench leaves more disorder than a real glass has, and the composition may really crystallise or unmix.", "remarks": ["Some of these results are doubtful; see the notes after them."], "cell": "Number 3 of 5. One cell's values scatter about the glass's.", "atoms_in_the_cell": {"Sb": 48, "Te": 52}, "structure": {"method": "A learned potential's quench, last relaxed in r²SCAN+rVV10 by our DFT code.", "cubic_cell_side_angstrom": 15.206, "positions_angstrom": {"Sb": [[12.78, 12.4, 6.18], [8.55, 12.47, 12.14], [7.87, 9.09, 2.59], [10.31, 9.47, 10.25], [11.45, 14.91, 7.2], [9.34, 7.83, 12.44], [0.02, 6.36, 5.15], [5.54, 1.7, 2.7], [6.35, 5.49, 10.18], [0.97, 10.18, 6.59], [12.84, 12.15, 0.9], [3.77, 4.08, 2.84], [8.25, 11.4, 4.34], [9.59, 0.58, 3.64], [12.56, 13.51, 10.95], [10.11, 2.77, 14.5], [4.15, 8.75, 4.09], [11.02, 7.93, 15.14], [10.0, 7.09, 4.44], [9.01, 1.35, 10.48], [5.17, 13.33, 8.67], [13.73, 8.92, 13.23], [10.67, 4.63, 3.02], [3.25, 0.11, 9.68], [11.45, 7.66, 6.91], [0.81, 10.25, 11.91], [11.01, 0.84, 12.53], [6.74, 14.6, 14.7], [14.62, 2.62, 6.68], [4.81, 9.37, 10.35], [8.99, 4.03, 6.97], [13.9, 0.2, 3.5], [0.72, 4.82, 1.07], [2.72, 1.16, 7.09], [2.38, 10.22, 14.36], [0.69, 13.59, 9.4], [7.62, 8.61, 7.25], [2.49, 7.56, 10.86], [4.93, 5.25, 14.33], [0.21, 6.44, 13.86], [13.48, 3.03, 11.77], [0.0, 5.47, 11.1], [12.22, 8.62, 2.49], [13.48, 0.05, 14.49], [2.87, 7.44, 13.7], [10.59, 5.43, 11.35], [5.15, 2.19, 5.94], [4.4, 12.86, 2.48]], "Te": [[13.98, 0.5, 9.57], [9.72, 14.2, 14.33], [12.34, 1.78, 1.19], [2.06, 7.62, 6.86], [1.51, 3.48, 8.32], [4.4, 11.59, 12.86], [13.89, 8.86, 5.32], [2.18, 10.76, 4.07], [10.07, 13.71, 9.53], [4.38, 1.8, 11.57], [5.9, 10.58, 5.76], [11.69, 13.01, 3.35], [2.96, 0.28, 2.12], [5.24, 9.9, 1.66], [13.25, 6.0, 2.59], [7.38, 6.38, 5.25], [3.68, 13.84, 15.04], [13.41, 5.16, 7.11], [1.73, 7.2, 2.16], [7.73, 10.67, 9.74], [12.17, 4.67, 13.82], [6.54, 7.49, 12.21], [4.9, 14.16, 6.05], [5.17, 7.35, 8.27], [0.19, 1.8, 13.41], [9.26, 6.42, 8.7], [10.91, 2.72, 8.83], [8.09, 3.05, 3.89], [13.17, 7.47, 10.72], [8.85, 14.57, 6.11], [6.72, 2.82, 8.22], [13.61, 11.59, 9.05], [8.3, 3.79, 12.23], [7.14, 13.56, 2.59], [3.68, 4.77, 10.97], [5.71, 5.79, 1.76], [9.25, 5.91, 0.84], [14.51, 9.83, 1.28], [15.21, 13.69, 0.97], [10.21, 10.19, 6.49], [2.81, 3.49, 14.82], [11.85, 1.76, 4.93], [6.97, 10.96, 14.1], [6.57, 14.61, 11.83], [3.14, 11.29, 8.79], [15.17, 13.86, 5.6], [0.62, 13.11, 12.2], [6.48, 2.18, 0.02], [0.56, 2.55, 4.04], [9.5, 10.34, 0.63], [4.2, 4.89, 5.55], [11.4, 10.9, 12.46]]}}, "density": {"method": "The volume that VASP's r²SCAN+rVV10 gave after the learned potential's quench.", "known_error": "It was about 4% under the measured density in 32 chalcogenide glasses and films.", "g_per_cm3": 5.89}, "thermal_conductivity": {"method": "Calculated by the harmonic theory of Allen and Feldman, in r²SCAN+rVV10 without spin, by our plane-wave PAW DFT code. That relaxed the cell's atoms again at its volume, to 0.003 eV/Å, and found its force constants by perturbation theory, at 300 eV and Γ. They were interpolated to 4×4×4 wavevectors, with the long-ranged forces of the Born charges. A mode's diffusivity sums its couplings to the others by the heat flux, and we gave that sum's delta function a Gaussian's standard deviation of 0.26 meV, which is four spacings of the lower half of the modes. The modes have Bose–Einstein statistics, and the structure is frozen at every temperature. Anharmonicity, the long free paths of sound waves, any electrons' heat and a film's interfaces are left out.", "known_error": "It usually reads low, and it failed its check on changes. For about 35 chalcogenide glasses and films at room temperature, it gave a median of about 0.75 of the measured value, and 0.6 to 1.15 for eight in ten. Most bulk selenides read about 0.7, as did Ge₂Sb₂Te₅, the best-measured film, while one laboratory's films and two Te-rich glasses mostly read high. It followed the changes among bulk Ge–Ga–Se glasses, but among like tellurides it did worse than assuming none. Other temperatures are unchecked, and many such glasses soften or crystallise below 600 K.", "cautions": ["Some of these results are doubtful; see the notes after them."], "at_300_k_w_per_m_k": 0.187, "along_x_y_and_z_at_300_k_w_per_m_k": [0.193, 0.198, 0.172], "by_temperature_w_per_m_k": {"100 K": 0.174, "150 K": 0.182, "200 K": 0.185, "250 K": 0.187, "300 K": 0.187, "400 K": 0.188, "500 K": 0.189, "600 K": 0.189}, "notes_on_the_results": {"cautions": ["In this cell, some interpolated modes away from Γ are imaginary, and are left out."]}}, "dielectric_response": {"method": "Perturbation theory in r²SCAN+rVV10 by our DFT code, on one shifted k-point, with the ions' part from the harmonic modes at Γ. One soft mode can dominate that part in a cell.", "known_error": "These weren't checked against measurements, and defect levels in a quenched cell's gap can inflate them. In 99 chalcogenide cells the electronic constant was a median 6% above that of a method in VASP, and the static one 9%. In this cell, the program warned that the k-points may be too few for this response.", "electronic_dielectric_constant": 25.9, "static_dielectric_constant": 74.6, "mean_born_charges_e": {"Sb": 2.75, "Te": -2.54}}, "notes_on_the_results": {"remarks": ["5 of the 6 melts showed Bragg peaks at first, and ended amorphous only when cooled again, faster.", "1 of the 6 melts ended with crystallites or stacked layers, and is left out."]}, "run_times": ["r²SCAN+rVV10 relaxation, perturbation theory with a field and Allen–Feldman sums in our DFT code (100 atoms): 3,227 s on 16 vCPUs (AMD EPYC)."]}